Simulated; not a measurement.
{"formula": "Ni5P4", "space_group": "P6_3mc", "property": "orbital make-up of the electronic states", "method": {"name": "r²SCAN, with Löwdin's projections of the states", "program": "our DFT code", "known_error": "In our tests on 61 crystals, our DFT code and VASP agreed within 0.05 eV on a centre and 1 point on a share nine times in ten, but another choice of orbitals often changes a share by 10 to 60% of itself, and typically moves a centre by 0.1 eV, or by 0.3 for an early metal's d and 0.7 for a metal's p."}, "notes": ["Our DFT code projects the states on free atoms' orbitals, made orthogonal by Löwdin's method, and our own script averages over energy, so counts and shares are approximate.", "A shell's centre is the mean energy of the middle 80% of its filled states, over all its element's atoms, and its marks are the means around their 10% and 90% points. Its count includes its share of the bonds, so a formally empty shell has one too.", "Energies are from the Fermi level, and states are counted down to −12 eV, or −17 for P 3p. A shell may have gaps between its marks, so its centre is a mean and needn't be a level. Weight in a distant band can pull a mark far out, and the centre too.", "Densities of states are of both spins, and are converged to about 5%, except beside narrow peaks and in dips. Those at the Fermi level are averaged over about 0.1 eV, so beside a steep edge they take in its tail.", "The rest of the states lies in shells that aren't named, such as most elements' outer s, or in no orbital, as between the atoms. Most metals' empty p shells aren't projected on, so their neighbours' counts and shares take in part of that weight."], "values": {"filled_shells": {"Ni 3d": {"electrons_per_atom": 8.8, "centre_eV": -2.65, "lower_mark_eV": -4.9, "upper_mark_eV": -1.2}, "P 3p": {"electrons_per_atom": 3.7, "centre_eV": -5.37, "lower_mark_eV": -8.7, "upper_mark_eV": -1.8}}, "states_at_the_fermi_level_per_eV_per_atom": 0.32, "mean_states_per_eV_per_atom_in_ranges_from_the_fermi_level": {"−1.5 to 0 eV": 0.66, "−0.3 to 0 eV": 0.43, "0 to 0.3 eV": 0.38, "0 to 1.5 eV": 0.38}, "shares_at_the_fermi_level_percent": {"Ni 3d": 61, "P 3p": 27, "the rest": 12}, "states_at_the_fermi_level_per_eV_per_atom_of_its_element": {"Ni 3d": 0.35, "P 3p": 0.19}}, "structure": {"cell": {"a": 6.737, "c": 10.914}, "sites": [["Ni", "2a", 0, 0, 0], ["Ni", "6c", 0.2068, 0.7932, 0.0394], ["Ni", "6c", 0.46, 0.54, 0.6805], ["Ni", "6c", 0.4628, 0.5372, 0.3903], ["P", "2a", 0, 0, 0.3011], ["P", "2b", "1/3", "2/3", 0.86], ["P", "6c", 0.1792, 0.8208, 0.2435], ["P", "6c", 0.1813, 0.8187, 0.5324]], "relaxed_in": "r²SCAN", "starting_structure": "a measured one from the Crystallography Open Database"}, "ground_state": {"method": "r²SCAN", "program": "our DFT code", "energy_above_hull_meV_per_atom": 0, "magnetic_order": "none"}, "notes_on_the_results": {"notes": ["Within 1.5 eV of the Fermi level the density of states, per eV and atom and averaged over about 0.1 eV, is highest (1.48) at the lower end of that range. Within 1.5 eV of the Fermi level it is lowest (0.24) at +0.65 eV."]}, "run_times": {"this_property": ["Our DFT code, r²SCAN single point with density of states (36 atoms, 144 k-points, 726-point k-mesh for the density of states): 2.6 min on 16 vCPUs (AMD EPYC)."]}}